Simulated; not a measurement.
{"property": "binding energies and charge levels of a defect pair", "host": "crystalline InGaZnO₄, with Ga and Zn ordered in rows", "formula": "InGaZnO4", "space_group": "P2/m", "defect": "Al on a site of Ga next to an interstitial H", "symbol": "Al_Ga–H_i", "method": "The defects' values and the gaps are calculated by DFT, and not measured. The main ones are the hybrid HSE06's, with PBE0's and r²SCAN's beside them where those were obtained. The program is the DFT code, a plane-wave PAW code, at 420 eV, with one mean-value k-point in each supercell. In every functional the cell is held at r²SCAN's lattice, and the host's sites and the distances between them are r²SCAN's. At each charge r²SCAN relaxed many starts in the small cell (sites, bonds made or broken, spins and random moves), and the best of those in the main cell. HSE06 then relaxed the best few at the charges that might be stable, with further starts where a carrier might settle on one atom. PBE0, whose gap is wider, relaxed HSE06's lowest states again. Charged cells have Kumagai and Oba's correction (Phys. Rev. B 89, 195205), by our own code, with the static permittivity. Band edges are the perfect crystal's in the same functional, a hybrid's from a coarse mesh plus r²SCAN's change to a fine one, and they aren't shifted to the measured gap. As a check of the size, r²SCAN's lowest structures were relaxed again in the large cell. There is no spin–orbit coupling, dispersion term or vibrational energy. Each run's spin is collinear and fixed. Open shells with no net spin were tried only on dangling bonds in a covalent crystal, or where some moments had turned over by themselves. Holes on separate anions were mostly tried only with parallel spins, so their net spin is undecided.", "known_error": "Against 60 measured levels of pairs, most of them in Si and none a deep one in an oxide, this method's HSE06 missed by 0.09 eV on average and by at most 0.42, so close levels or spins may be in the wrong order, and 14 of the 60 came out metastable or at or beyond a band's edge. Against 18 measured binding energies HSE06 missed by 0.21 eV on average and by at most 0.74, nearly always binding too strongly. Other functionals' values weren't checked against measurements. Levels in wide-gap oxides and nitrides are probably less sure, since they move with the share of exact exchange. The large cell moved about 95% of r²SCAN's levels and bindings by 0.09 eV or less, though it tends to move a layered host's further. Searching 61 defects again, with three times the random moves, found a lower state in HSE06 for 5 of them, by 0.2 to 0.5 eV, and at 7 of 183 stable charges.", "definitions": "The two parts are nearest neighbours of their kinds of site, and an interstitial lies beside its partner or on an atom beside it. A binding energy is the separate parts' energy less the pair's, so it's positive where they attract. At a fixed charge the parts share it in the cheapest way that their counted states allow, which may leave a hole (h⁺) or an electron (e⁻) to the crystal. At a given Fermi level each has its own stable charge, and electrons come and go at that level. A neutral defect is the lowest of its neutral state and its charged ones with their carriers given to the crystal, at the band's edge or self-trapped. Each charge has the lowest sites, shape and spin that were found for it, so a level may join states on unlike sites. Levels are thermodynamic. Stable charges, structures and unlabelled values are HSE06's. A level at or just beyond an edge is of a localised state, and may lie inside the real gap, above all where HSE06's is too narrow. Another functional's values are for the same charges, from its own valence band, and may lie outside its own gap. They're left out where no such state was obtained in it, or its lowest isn't counted. A state isn't counted if a carrier has over 30% of its weight spread on the far half of the atoms, so shallow, hydrogen-like levels are missing, and such a donor or acceptor shows as charged across the gap. Nor is one in which the host breaks down at an extreme charge, by joining its anions with more holes than the parts bring or by further atoms leaving their sites, though most that have a milder charge's shape do count, as do most pairs with v_O at +2. Such states weren't searched in full. A state's energy is its cell's less the perfect cell's, with its electrons exchanged at the valence band's top and no reservoir for its atoms. Its nearest atoms are in Å from its middle. An atom's moment is the spin in its share of the cell, which can be a neighbour's dangling bond's. A small v is a vacancy.", "notes_with_values_in_HSE06_unless_they_name_another_method": [], "band_gap_eV": {"HSE06": 2.98, "PBE0": 3.68, "r2SCAN": 1.78}, "binding_energies": {"at_fixed_charge": [{"reaction": "Al_Ga(0) + H_i(+1) → Al_Ga–H_i(+1)", "binding_eV": {"HSE06": 0.03, "PBE0": 0.03, "r2SCAN": 0.02, "r2SCAN_in_the_large_cell": 0.02}}], "by_fermi_level_in_HSE06": [{"fermi_level": "the valence band's top", "reaction": "Al_Ga(0) + H_i(+1) → Al_Ga–H_i(+1)", "binding_eV": {"HSE06": 0.03}}, {"fermi_level": "mid-gap", "reaction": "Al_Ga(0) + H_i(+1) → Al_Ga–H_i(+1)", "binding_eV": {"HSE06": 0.03}}, {"fermi_level": "the conduction band's bottom", "reaction": "Al_Ga(0) + H_i(+1) → Al_Ga–H_i(+1)", "binding_eV": {"HSE06": 0.03}}], "between_neutral_defects_in_HSE06": {"binding_eV": {"HSE06": 0.03}, "with_their_carriers_in_the_crystal": ["Al_Ga–H_i(+1)", "H_i(+1)"]}}, "stable_charges_in_HSE06": [1], "charge_transition_levels": [], "parts_alone": {"Al_Ga": {"stable_charges_in_HSE06": [0], "charge_transition_levels": []}, "H_i": {"stable_charges_in_HSE06": [1], "charge_transition_levels": []}}, "states": [{"method": "HSE06", "charge": 1, "stable_for_fermi_levels_eV": [0.0, 2.98], "net_spin_μB": 0, "structure": "One Al lies on a 5-fold site of Ga, with 5 O at 1.80 to 2.03 Å and 1 H at 2.22 Å. One H lies between the sites, with 1 O at 0.96 Å. Those two atoms are 2.22 Å apart.", "energy_eV": {"HSE06": 3224.643}, "of_which_Kumagai_Oba_correction_eV": 0.109, "nearest_atoms": ["Al -0.87 -0.48 -0.49", "H 0.87 0.48 0.49", "O 0.74 0.45 -0.47", "O -2.37 0.50 -0.68", "O -0.78 -2.27 -0.67", "O -0.83 -0.45 1.41", "O -0.69 -0.37 -2.51", "O 2.48 -0.39 1.57", "O 0.88 2.38 1.58", "Zn 2.63 -0.50 -0.44", "Zn 0.85 2.55 -0.42", "In 0.86 0.53 2.78"], "next_state_found": {"method": "HSE06", "higher_by_eV": {"HSE06": 0.07}, "net_spin_μB": 0, "structure": "One Al lies on a 5-fold site of Ga, with 4 O at 1.77 to 1.80 Å. One H lies between the sites, with 1 O at 0.96 Å. Those two atoms are 3.69 Å apart."}}], "search": {"charges_tried": [-1, 0, 1], "r2SCAN_relaxations_in_the_small_cell": 197, "r2SCAN_relaxations_in_the_main_cell": 22, "HSE06_relaxations": 4}, "host_crystal": {"lattice": "relaxed in r²SCAN", "primitive_cell_Å": ["6.6339 0.0247 0.0277", "-1.6478 2.8541 0.0000", "1.6985 0.9806 8.6079"], "atoms_Å": ["Ga 1.6543 2.8578 0.0470", "In 1.6927 2.8800 5.5759", "Ga 0.0327 1.9216 2.4968", "O 1.6350 2.8467 2.2002", "O 0.0520 1.9327 0.3436", "O 6.6606 1.9428 4.4664", "O 5.0066 0.9878 6.7130", "Zn 1.6929 0.9774 8.5639", "In 5.0097 2.8923 5.5897", "Zn 3.3403 1.9285 2.5878", "O 5.0529 2.9173 2.3209", "O 3.2680 1.8868 0.2505", "O 3.3670 1.9440 4.5695", "O 1.6662 0.9620 6.5822"], "static_permittivity_in_r2SCAN_xx_yy_zz": [9.2, 9.1, 17.2], "supercells": {"small": {"atoms": 84, "nearest_image_Å": 9.9}, "main": {"atoms": 168, "nearest_image_Å": 13.2, "matrix": [[-2, -3, 1], [0, 3, -1], [-1, -3, -1]], "k_point": [0.147, 0.187, -0.292]}, "large": {"atoms": 336, "nearest_image_Å": 17.3}}}, "run_times": ["search of many r²SCAN relaxations, four at a time, in the small cell, 6 runs (84 to 85 atoms): 1,057 to 1,902 s each on 16 vCPUs (AMD EPYC).", "r²SCAN relaxation, in the main cell, 23 runs: 71 to 208 s each on 8 vCPUs (AMD EPYC).", "HSE06 band edges, in the primitive cell (14 atoms): 20 s on 32 vCPUs (AMD EPYC).", "r²SCAN band edges, in the primitive cell, 2 runs (14 atoms): 8 to 75 s each on 32 vCPUs (AMD EPYC).", "HSE06 relaxation, in the main cell, 5 runs: 7 to 8 s each on one H100.", "r²SCAN relaxation, in the large cell: 64 s on 32 vCPUs (AMD EPYC).", "r²SCAN relaxation, in the large cell: 8 s on one H100.", "PBE0 relaxation, in the main cell, 2 runs: 6 to 7 s each on one H100.", "PBE0 band edges, in the primitive cell (14 atoms): 19 s on 32 vCPUs (AMD EPYC)."]}